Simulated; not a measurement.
{"material": "PtTe₂ on 3C-SiC(110)", "family": "contacts to silicon carbide", "design": {"semiconductor": "3C-SiC", "face": "(110)", "contact": "PtTe2"}, "name": "PtTe₂ on 3C-SiC(110)", "semiconductor": "3C-SiC", "semiconductor_face": "(110)", "contact": "PtTe2", "contact_structure": "relaxed from COD 1537197", "contact_space_group": "P-3m1", "spin": "none, so any magnetic order is left out", "terminating_element": null, "segregated_element": null, "method": "Periodic cells of alternating semiconductor and contact, each with two interfaces and its own orientation of the contact, which takes the strain. The learned potential PET-MAD chose each cell's endings and arrangement. Our DFT code then relaxed all but the semiconductor's middle in r²SCAN (PAW, 480 eV). A barrier joins r²SCAN's Fermi level to the bulk's HSE06 band edges through the electrostatic potential in that middle, with spin–orbit coupling in the valence edge. It and the interface energy are means of the cell's two interfaces. The interface energy is against the bulk semiconductor and the strained contact, whose strain energy is the learned potential's, at the chemical potentials given, which are in the middle of any range that is left free, and against the pure element for any added atoms. That with no reservoir has each cell at the potentials that favour it least, of those that the two crystals allow. A relaxation has settled once its forces are under 0.12 eV/Å and the next step promises under 0.03 eV, or once they are under 0.35 eV/Å and two steps have gained under 0.03 eV.", "check_against_measurements": {"summary": "This method failed its comparison with measurements on such contacts. Against 8 published barriers of cleanly laid or reacted contacts on bare 6H-SiC, it was 0.39 eV off (root mean square), and 0.18 eV too high on average. Seven more, on oxygen-covered 3C-SiC, were 0.71 eV too low. Over all 15, the difference between two contacts was 0.51 eV off, which is worse than the 0.41 eV of predicting none, and had the right sign in only 12 of 23 pairs that differ by 0.2 eV or more. Most compounds, and interface energies, are unchecked. The calculated gaps are 0.11 to 0.14 eV under the measured ones in Hara's thesis (Kyoto University). So these values are this method's, and aren't known to be a real contact's.", "properties": {}}, "notes": ["with one cell, the barrier is that of the arrangement found, and another search could give a different one", "every interface is clean and at 0 K; the search lets the outer 3 to 4 Å of each crystal mix, which for a reactive metal can take up most or all of the contact, as that may be only 11 Å thick", "the search is short and can miss the lowest arrangement, and the barriers have no image lowering or band bending", "the k-mesh is shifted to leave out the zone's centre, so states at a band's very edge aren't sampled; a negative barrier means that the Fermi level lies in the band, and its size is rough", "VASP supplied the band edges' small steps from the k-mesh to the true extrema, and the spin–orbit shift"], "electron_barrier_eV": 0.71, "hole_barrier_eV": 1.51, "hse06_band_gap_eV": 2.22, "interface_energy_J_per_m2": 1.71, "interface_energy_with_no_reservoir_J_per_m2": 2.5, "values_are": "means over the cells", "cells_without_a_result": 0, "barrier_standard_error_eV": 0.27, "barrier_standard_error_is": "from the 0.27 eV by which such a contact's cells usually scatter", "chemical_potentials_against_the_elements_eV": {"Si": -0.36, "C": -0.36, "Pt": -0.64, "Te": -0.32}, "cells": [{"contact_face": "(10-10)", "contact_strains_percent": [-3.2, -6.8], "area_angstrom2": 40.2, "formula": "C38Pt12Si42Te16", "electron_barrier_eV": 0.71, "hole_barrier_eV": 1.51, "interface_energy_J_per_m2": 1.71, "rough_electron_barriers_at_the_semiconductors_upper_and_lower_faces_from_the_field_in_its_middle_eV": [0.93, 0.49], "k_mesh": [6, 4, 1], "largest_force_eV_per_angstrom": 0.063, "relaxation_settled": true, "thickest_mixed_layer_angstrom": 0.0, "contact_atoms": 28, "contact_atoms_over_3.6_angstrom_from_the_semiconductors": 18, "structure_from_the_learned_potential": {"lattice_angstrom": [[3.079, 4.354, 0.0], [-6.157, 4.354, 0.0], [1.967, -3.534, 37.556]], "species": ["Te", "Te", "Te", "Te", "Pt", "Pt", "Pt", "Si", "Si", "Si", "C", "Si", "C", "Si", "Si", "C", "C", "C", "Si", "C", "C", "Si", "Si", "Si", "C", "Si", "C", "Si", "C", "Si", "C", "Si", "C", "Si", "C", "Si", "C", "Si", "C", "Si", "C", "Si", "C", "Si", "C", "Si", "C", "Si", "C", "Si", "C", "Si", "C", "Si", "C", "Si", "C", "Si", "C", "Si", "C", "Si", "C", "Si", "C", "Si", "C", "Si", "C", "Si", "C", "Si", "C", "Si", "C", "Si", "C", "C", "C", "Si", "C", "Si", "Si", "Si", "Si", "C", "Si", "Pt", "Pt", "Pt", "Te", "Te", "Te", "Te", "Pt", "Pt", "Te", "Te", "Te", "Te", "Pt", "Pt", "Te", "Te", "Te", "Te", "Pt", "Pt"], "cartesian_positions_angstrom": [[-3.173, 5.933, -13.723], [-0.102, 3.739, -13.785], [-0.11, 0.29, -12.839], [-3.27, 2.481, -12.587], [-0.847, 2.528, -11.477], [-4.596, 5.733, -10.716], [-1.734, 5.716, -10.631], [-3.15, 3.93, -10.238], [0.032, 4.282, -10.055], [-3.176, 8.54, -10.017], [1.57, 5.389, -9.975], [1.539, 2.213, -8.501], [-3.073, 3.201, -8.498], [-1.518, 2.132, -8.467], [-1.563, 6.522, -8.45], [-0.014, 3.286, -8.436], [-3.067, 7.629, -8.392], [-4.611, 5.444, -6.966], [-3.081, 4.344, -6.967], [-1.544, 5.422, -6.935], [-1.538, 1.09, -6.905], [0.006, 4.356, -6.908], [0.002, 0.019, -6.897], [-1.543, 6.529, -5.388], [-3.083, 3.267, -5.409], [-4.612, 6.53, -5.394], [-3.075, 7.619, -5.382], [-1.54, 2.182, -5.379], [0.003, 3.262, -5.383], [-3.079, 4.354, -3.848], [-1.539, 5.442, -3.848], [-6.157, 4.354, -3.848], [-4.618, 5.442, -3.848], [0.0, 4.354, -3.848], [-1.539, 1.088, -3.848], [-1.539, 6.531, -2.309], [-3.079, 3.265, -2.309], [-4.618, 6.531, -2.309], [-3.079, 7.619, -2.309], [-1.539, 2.177, -2.309], [0.0, 3.265, -2.309], [-3.079, 4.354, -0.77], [-1.539, 5.442, -0.77], [-6.157, 4.354, -0.77], [-4.618, 5.442, -0.77], [0.0, 4.354, -0.77], [-1.539, 1.088, -0.77], [-1.539, 6.531, 0.77], [-3.079, 3.265, 0.77], [-4.618, 6.531, 0.77], [-3.079, 7.619, 0.77], [-1.539, 2.177, 0.77], [0.0, 3.265, 0.77], [-3.079, 4.354, 2.309], [-1.539, 5.442, 2.309], [-6.157, 4.354, 2.309], [-4.618, 5.442, 2.309], [0.0, 4.354, 2.309], [-1.539, 1.088, 2.309], [-1.539, 6.531, 3.848], [-3.079, 3.265, 3.848], [-4.618, 6.531, 3.848], [-3.079, 7.619, 3.848], [-1.539, 2.177, 3.848], [0.0, 3.265, 3.848], [-3.084, 4.355, 5.389], [-1.545, 5.444, 5.407], [-6.152, 4.353, 5.4], [-4.615, 5.448, 5.39], [0.0, 4.354, 5.388], [-1.536, 1.08, 5.368], [-1.533, 2.176, 6.885], [-3.091, 3.241, 6.903], [1.552, 2.18, 6.934], [0.007, 3.263, 6.921], [-1.559, 6.524, 6.976], [-3.077, 7.634, 6.973], [-1.549, 1.117, 8.424], [-4.577, 5.448, 8.476], [0.004, 4.348, 8.474], [-1.554, 5.399, 8.498], [-3.035, 4.242, 8.503], [0.018, 0.049, 8.524], [-1.792, 2.42, 9.793], [1.417, 2.197, 10.021], [-0.092, 3.32, 10.055], [-1.78, 5.886, 10.329], [-2.928, 7.867, 10.699], [0.232, 5.23, 11.363], [-3.794, 5.264, 11.725], [-0.153, 0.856, 12.78], [-2.905, 3.021, 12.891], [-0.125, 4.0, 13.983], [-3.197, 6.132, 14.263], [-0.745, 6.333, 15.221], [2.328, 4.141, 15.208], [-1.427, 2.068, 16.403], [-4.48, 4.297, 16.447], [-1.448, 5.334, 17.657], [1.621, 3.139, 17.667], [-2.161, 7.594, 18.891], [0.939, 5.427, 18.858], [-2.834, 3.368, 20.053], [0.233, 1.169, 20.096], [-2.888, 6.571, 21.332], [0.197, 4.371, 21.289], [2.556, 4.493, 22.541], [-0.462, 6.683, 22.461]]}, "structure_relaxed_in_r2scan": {"lattice_angstrom": [[3.079, 4.354, 0.0], [-6.157, 4.354, 0.0], [2.005, -3.699, 37.627]], "species": ["Te", "Te", "Te", "Te", "Pt", "Pt", "Pt", "Si", "Si", "Si", "C", "Si", "C", "Si", "Si", "C", "C", "C", "Si", "C", "C", "Si", "Si", "Si", "C", "Si", "C", "Si", "C", "Si", "C", "Si", "C", "Si", "C", "Si", "C", "Si", "C", "Si", "C", "Si", "C", "Si", "C", "Si", "C", "Si", "C", "Si", "C", "Si", "C", "Si", "C", "Si", "C", "Si", "C", "Si", "C", "Si", "C", "Si", "C", "Si", "C", "Si", "C", "Si", "C", "Si", "C", "Si", "C", "Si", "C", "C", "C", "Si", "C", "Si", "Si", "Si", "Si", "C", "Si", "Pt", "Pt", "Pt", "Te", "Te", "Te", "Te", "Pt", "Pt", "Te", "Te", "Te", "Te", "Pt", "Pt", "Te", "Te", "Te", "Te", "Pt", "Pt"], "cartesian_positions_angstrom": [[-3.213, 6.105, -13.975], [-0.191, 3.812, -13.833], [-0.148, 0.369, -12.9], [-3.356, 2.632, -12.626], [-0.924, 2.559, -11.539], [-4.646, 5.76, -10.685], [-1.646, 5.698, -10.646], [-3.133, 4.048, -10.172], [0.079, 4.224, -10.085], [-3.183, 8.499, -10.048], [1.582, 5.397, -9.989], [1.533, 2.218, -8.476], [-3.077, 3.211, -8.498], [-1.519, 2.135, -8.479], [-1.566, 6.524, -8.466], [-0.014, 3.285, -8.434], [-3.073, 7.623, -8.397], [-4.613, 5.444, -6.957], [-3.08, 4.348, -6.96], [-1.545, 5.431, -6.942], [-1.539, 1.094, -6.909], [0.002, 4.361, -6.913], [-0.001, 0.02, -6.901], [-1.543, 6.531, -5.392], [-3.082, 3.268, -5.407], [-4.614, 6.535, -5.391], [-3.076, 7.622, -5.382], [-1.54, 2.181, -5.382], [0.001, 3.266, -5.384], [-3.079, 4.354, -3.848], [-1.539, 5.442, -3.848], [-6.157, 4.354, -3.848], [-4.618, 5.442, -3.848], [0.0, 4.354, -3.848], [-1.539, 1.088, -3.848], [-1.539, 6.531, -2.309], [-3.079, 3.265, -2.309], [-4.618, 6.531, -2.309], [-3.079, 7.619, -2.309], [-1.539, 2.177, -2.309], [0.0, 3.265, -2.309], [-3.079, 4.354, -0.77], [-1.539, 5.442, -0.77], [-6.157, 4.354, -0.77], [-4.618, 5.442, -0.77], [0.0, 4.354, -0.77], [-1.539, 1.088, -0.77], [-1.539, 6.531, 0.77], [-3.079, 3.265, 0.77], [-4.618, 6.531, 0.77], [-3.079, 7.619, 0.77], [-1.539, 2.177, 0.77], [0.0, 3.265, 0.77], [-3.079, 4.354, 2.309], [-1.539, 5.442, 2.309], [-6.157, 4.354, 2.309], [-4.618, 5.442, 2.309], [0.0, 4.354, 2.309], [-1.539, 1.088, 2.309], [-1.539, 6.531, 3.848], [-3.079, 3.265, 3.848], [-4.618, 6.531, 3.848], [-3.079, 7.619, 3.848], [-1.539, 2.177, 3.848], [0.0, 3.265, 3.848], [-3.084, 4.355, 5.388], [-1.545, 5.444, 5.407], [-6.15, 4.356, 5.399], [-4.614, 5.448, 5.386], [-0.0, 4.355, 5.39], [-1.536, 1.081, 5.367], [-1.538, 2.175, 6.884], [-3.089, 3.248, 6.902], [1.557, 2.181, 6.929], [0.004, 3.261, 6.922], [-1.555, 6.531, 6.971], [-3.076, 7.639, 6.966], [-1.557, 1.115, 8.423], [-4.579, 5.441, 8.468], [0.002, 4.349, 8.476], [-1.552, 5.413, 8.502], [-3.036, 4.254, 8.496], [0.008, 0.051, 8.516], [-1.801, 2.402, 9.801], [1.422, 2.168, 10.023], [-0.088, 3.297, 10.039], [-1.771, 5.917, 10.323], [-2.952, 7.882, 10.699], [0.226, 5.239, 11.386], [-3.752, 5.248, 11.735], [-0.119, 0.853, 12.833], [-2.925, 2.999, 12.929], [-0.114, 3.996, 13.968], [-3.19, 6.14, 14.284], [-0.745, 6.327, 15.251], [2.322, 4.13, 15.236], [-1.436, 2.059, 16.397], [-4.514, 4.276, 16.477], [-1.456, 5.313, 17.674], [1.601, 3.109, 17.67], [-2.195, 7.542, 18.91], [0.924, 5.4, 18.859], [-2.88, 3.314, 20.053], [0.193, 1.116, 20.076], [-2.915, 6.51, 21.363], [0.18, 4.335, 21.269], [2.537, 4.451, 22.51], [-0.5, 6.619, 22.45]]}}], "notes_on_the_results": {"notes": ["the search could add or remove atoms at the chemical potentials given, as if from a reservoir, and the interface energy includes what that gained; had the two crystals been their only source, with pure elements left over, the same cells would give 2.50 J/m², or less if those elements reacted in turn"]}, "run_times": ["structure search with the learned potential PET-MAD (108 atoms): 349 s on 16 vCPUs (Intel Xeon).", "r²SCAN relaxation in our DFT code (108 atoms): 143 s on 16 vCPUs (Intel Xeon).", "r²SCAN single point in our DFT code (108 atoms): 445 s on 16 vCPUs (Intel Xeon)."]}